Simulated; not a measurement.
{"formula": "K2Cr2TiTe6", "space_group": "C2/m", "property": "electric field gradients and quadrupole couplings", "method": {"name": "r²SCAN+rVV10", "program": "dft", "known_error": "In our tests on 74 crystals, none a known magnet or with a U, 83 quadrupole couplings lay typically 10% from the measured ones, but small ones can be far off, and in four salts with nearly degenerate d orbitals Fe's Mössbauer splittings were mostly 1.6 to 3 times too large."}, "notes": ["The gradients are for atoms at rest. Vzz is the tensor's principal value of largest size. A coupling is the size of eQVzz/h, for the isotope's tabulated quadrupole moment Q (Stone, IAEA, INDC(NDS)-0833, 2021). A site's number counts its element's sites in the structure's order.", "Spin–orbit coupling is left out, which can move the gradients at and beside Te. In our tests it moved some heavy elements' by next to nothing, and Bi's in Bi₂Se₃ by over half.", "The gradients are those of the magnetic state, whose order, uneven filling of the orbitals or slight distortion can give a site a gradient or an asymmetry that the structure's symmetry forbids. Where it makes a site's atoms differ, the largest is given. An NQR line leaves out the hyperfine field of that order, which would split it.", "The remaining notes are on the crystal's structure and ground state.", "r²SCAN+rVV10 can give a metal moments that are too large, or that the real one lacks, and can choose the wrong order."], "caution": "Some of these results are doubtful; see the notes after them.", "structure": {"cell": {"a": 6.908, "b": 11.961, "c": 8.552, "beta": 105.36}, "sites": [["K", "4g", 0, 0.1648, 0], ["Cr", "4h", 0, 0.332, 0.5], ["Ti", "2c", 0, 0, 0.5], ["Te", "4i", 0.2782, 0, 0.3132], ["Te", "8j", 0.2315, 0.1669, 0.687]], "relaxed_in": "r²SCAN+rVV10", "starting_structure": "a calculated one from the Alexandria database"}, "values": {"sites": {"K": {"Vzz_1e21_V_per_m2": -1.56, "asymmetry": 0.1, "isotope": "39K", "quadrupole_coupling_size_MHz": 2.27, "highest_NQR_line_MHz": 1.14}, "Cr": {"Vzz_1e21_V_per_m2": -0.27, "asymmetry": 0.57, "isotope": "53Cr", "quadrupole_coupling_size_MHz": 0.977, "highest_NQR_line_MHz": 0.514}, "Ti": {"Vzz_1e21_V_per_m2": 0.25, "asymmetry": 0.76, "Vzz_axis": "along b", "isotope": "49Ti", "quadrupole_coupling_size_MHz": 1.5, "highest_NQR_line_MHz": 0.301}, "Te1": {"Vzz_1e21_V_per_m2": -8.36, "asymmetry": 0.97}, "Te2": {"Vzz_1e21_V_per_m2": -9.6, "asymmetry": 0.92}}}, "ground_state": {"method": "r²SCAN+rVV10", "program": "dft", "energy_above_hull_meV_per_atom": 17, "magnetic_order": "ferromagnetic", "kind_of_order_is_decided_in_this_method": false}, "notes_on_the_results": {"notes": ["At Ti, a coarser mesh of k-points changes the gradient by 9%.", "At K, Cr, Te1 and Te2, a coarser mesh of k-points may change the gradient by up to a quarter, or by 0.04 × 10²¹ V/m² where it is small.", "Where the asymmetry is near 1, Vzz's sign and axis say little.", "The remaining notes are on the crystal's structure and ground state.", "The magnetic order is undecided, since the lowest states are too close to rank with confidence.", "The ground state's bands, in r²SCAN+rVV10, touch or overlap only slightly, and that functional can close a real gap."]}, "run_times": {"this_property": ["r²SCAN+rVV10 single point with electric field gradients, 2 runs (11 atoms, spin-polarised): 87 s (252 k-points) and 3.4 min (567 k-points) on 16 vCPUs (Intel Xeon)."]}}